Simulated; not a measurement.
{"formula": "CaInAs", "space_group": "P4/nmm", "property": "orbital make-up of the electronic states", "method": {"name": "r²SCAN+rVV10, with Löwdin's projections of the states", "program": "our DFT code", "known_error": "In our tests on 61 crystals, our DFT code and VASP agreed within 0.05 eV on a centre and 1 point on a share nine times in ten, but another choice of orbitals often changes a share by 10 to 60% of itself, and typically moves a centre by 0.1 eV, or by 0.3 for an early metal's d and 0.7 for a metal's p."}, "notes": ["Our DFT code projects the states on free atoms' orbitals, made orthogonal by Löwdin's method, and our own script averages over energy, so counts and shares are approximate.", "A shell's centre is the mean energy of the middle 80% of its filled states, over all its element's atoms, and its marks are the means around their 10% and 90% points. Its count includes its share of the bonds, so a formally empty shell has one too.", "Energies are from the Fermi level, and states are counted down to −17 eV. A shell may have gaps between its marks, so its centre is a mean and needn't be a level. Weight in a distant band can pull a mark far out, and the centre too.", "Densities of states are of both spins, and are converged to about 5%, except beside narrow peaks and in dips. Those at the Fermi level are averaged over about 0.1 eV, so beside a steep edge they take in its tail.", "The rest of the states lies in shells that aren't named, such as most elements' outer s, or in no orbital, as between the atoms. Most metals' empty p shells aren't projected on, so their neighbours' counts and shares take in part of that weight.", "The empty d shell of Ca is projected on for the shares, and not for the counts.", "The d shell of Ca is wide enough to take in part of the neighbours' states, so its weight at the Fermi level can be too high.", "These states are calculated without spin–orbit coupling, which would split In 5p."], "structure": {"origin_choice": 2, "cell": {"a": 4.184, "c": 9.183}, "sites": [["Ca", "2c", 0.25, 0.25, 0.1583], ["In", "2c", 0.25, 0.25, 0.5586], ["As", "2c", 0.25, 0.25, 0.8356]], "relaxed_in": "r²SCAN+rVV10", "starting_structure": "a calculated one from the Alexandria database"}, "values": {"filled_shells": {"In 5s": {"electrons_per_atom": 1.2, "centre_eV": -5.02, "lower_mark_eV": -8.8, "upper_mark_eV": -1.5}, "In 5p": {"electrons_per_atom": 1.9, "centre_eV": null, "lower_mark_eV": null, "upper_mark_eV": -0.7}, "As 4s": {"electrons_per_atom": 1.7, "centre_eV": -9.9, "lower_mark_eV": -10.3, "upper_mark_eV": -7.1}, "As 4p": {"electrons_per_atom": 4.5, "centre_eV": -1.5, "lower_mark_eV": -3.4, "upper_mark_eV": -0.5}}, "states_at_the_fermi_level_per_eV_per_atom": 0.28, "mean_states_per_eV_per_atom_in_ranges_from_the_fermi_level": {"−1.5 to 0 eV": 0.8, "−0.3 to 0 eV": 0.33, "0 to 0.3 eV": 0.23, "0 to 1.5 eV": 0.18}, "shares_at_the_fermi_level_percent": {"As 4p": 53, "In 5p": 26, "Ca 3d": 11, "In 5s": 7, "the rest": 3}, "states_at_the_fermi_level_per_eV_per_atom_of_its_element": {"Ca 3d": 0.091, "In 5s": 0.059, "In 5p": 0.22, "As 4s": 0.003, "As 4p": 0.45}}, "ground_state": {"method": "r²SCAN+rVV10", "program": "our DFT code", "energy_above_hull_meV_per_atom": 57, "magnetic_order": "none"}, "notes_on_the_results": {"notes": ["Part of In 5p lies far down, among the s bands, which pull its lower mark down to −8.3 eV, and can pull its centre too, which comes out at −2.85 eV, so neither is given as a value.", "Within 1.5 eV of the Fermi level the density of states, per eV and atom and averaged over about 0.1 eV, is highest (1.38) at −1.00 eV. It stays above half of that from −1.33 to −0.53 eV. Within 1.5 eV of the Fermi level it is lowest (0.16) at +1.10 eV."]}, "run_times": {"this_property": ["Our DFT code, r²SCAN+rVV10 single point with density of states, 2 runs (6 atoms, 324 k-points, 1,792-point k-mesh for the density of states): 11 to 13 s each on 16 vCPUs (AMD EPYC).", "Of these, the runs added for the analysis of the shells (methods run: r²SCAN+rVV10) used 3.5 vCPU-minutes.", "Of these, the runs added for the analysis of the Fermi level (methods run: r²SCAN+rVV10) used 2.9 vCPU-minutes.", "A calculation may also rest on runs that weren't added for it."]}}